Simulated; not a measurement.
{"formula": "Hf3ZrN4", "space_group": "P6_3/mmc", "property": "surface energy and work function", "of": {"face": "(0 0 0 1)", "termination": "half a plane of Hf, with N at 1.34 Å beneath it as cut"}, "method": {"name": "r²SCAN on a slab", "program": "dft", "known_error": "In our r²SCAN tests, work functions were 0.2 eV too low on average and up to 0.7 (37 faces of 16 crystals), and five elements' mean surface energies within 21% of measurement; compounds' are untested."}, "notes": ["The surface stress is rough: in our test on one face of a metal, it went from 0.8 to 1.9 N/m with the mesh and the thickness.", "The cut leaves half of one plane on each side, and a face that ends in a whole plane can have very different values.", "The cut breaks 56.6 Hf–Hf (3.19 to 3.21 Å) and 34.0 Hf–N (2.28 Å) bonds per nm², for the two new faces together.", "The slab is bare and stoichiometric. A learned potential (PET-OMat) chose its cut and starting positions, from which r²SCAN relaxed it. A reconstruction may have been missed, and no other thickness was tried.", "The values leave out spin–orbit coupling."], "structure": {"cell": {"a": 3.194, "c": 21.244}, "sites": [["Hf", "2a", 0, 0, 0], ["Hf", "4f", "1/3", "2/3", 0.6236], ["Zr", "2c", "1/3", "2/3", 0.25], ["N", "4e", 0, 0, 0.1822], ["N", "4f", "1/3", "2/3", 0.063]], "relaxed_in": "r²SCAN", "starting_structure": "a calculated one from the Alexandria database", "slab": {"atoms": 32, "thickness_A": 21.2, "surface_cell": {"a": 3.19, "b": 5.53, "gamma": 90.0}}}, "values": {"surface_energy_J_per_m2": 2.78, "work_function_eV": 4.2, "tensile_surface_stress_averaged_over_directions_N_per_m": 1.1, "outer_atoms_move_out_from_slab_middle_A": {"Hf": -0.19}}, "ground_state": {"method": "r²SCAN", "program": "dft", "energy_above_hull_meV_per_atom": 30, "magnetic_order": "none"}, "run_times": {"this_property": ["The learned potential PET-OMat, first guess at the structure, which DFT may not use (16 atoms): 7 s on 4 vCPUs (Intel Xeon).", "The learned potential PET-OMat, screening and relaxations of candidate slabs, 4 runs: from 28 s (at most 112 atoms, 1 face) to 94 s (at most 112 atoms, 10 faces) on 16 vCPUs (AMD EPYC), summing to 3.7 min.", "r²SCAN relaxation in a fixed cell, 2 runs (64 atoms, 24 k-points, cell with vacuum, 6 steps): 2.6 to 3.1 min each on 16 vCPUs (AMD EPYC).", "r²SCAN single point, 3 runs: from 1.9 min to 4.7 min (both of those: 16 atoms, 1,224 k-points) on 4 vCPUs, summing to 11 min.", "r²SCAN single point (64 atoms, 51 k-points, cell with vacuum): 5.7 min on 16 vCPUs (Intel Xeon).", "r²SCAN relaxation in a fixed cell (32 atoms, 84 k-points, cell with vacuum, 6 steps): 66 s on 16 vCPUs (Intel Xeon).", "r²SCAN single point, 2 runs (32 atoms): 49 s (170 k-points, cell with vacuum) and 85 s (680 k-points) on 16 vCPUs (Intel Xeon).", "Together these used 5.7 vCPU-hours.", "These runs were for 3 cuts of its faces together."]}}